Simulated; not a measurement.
{"formula": "IrPdZnGa", "space_group": "P4mm", "property": "optical response and colour of a metal", "method": {"name": "r²SCAN", "program": "dft", "known_error": "In our tests on 21 metals, its reflectance near 633 nm missed the measured one by 4 percentage points in the median, but by 19 to 28 in copper, TiN and AuAl₂, and in an earlier test by 38 in VN."}, "notes": ["The spectrum is that of independent particles, without local fields or spin–orbit coupling. The free electrons' damping isn't calculated, but taken as 0.1 eV. The transitions between bands are smeared by 0.1 eV, and their lifetimes, which would smooth peaks and dips, are left out.", "A reflectance is a flat surface's at normal incidence, and the colour is that of its mirror reflection in daylight. They and ε are means over polarisations. The film is free-standing and has that mean ε, and the sunlight is AM1.5G. The sphere is far smaller than the wavelength, and a value for a range is a mean over photon energy.", "The lowest plasmon is taken as the first energy at which ε₁ rises through zero with an ε₂ under 2, or under 5 if that zero is sharp. The strongest peak of energy loss can lie far higher. Over 8 eV ε₁ often grazes zero, so the plasmon can be many eV wide, and another zero could have counted. Its energy hasn't been tested against measurement."], "structure": {"cell": {"a": 3.037, "c": 6.015}, "sites": [["Ir", "1a", 0, 0, 0], ["Pd", "1a", 0, 0, 0.4902], ["Zn", "1b", 0.5, 0.5, 0.7455], ["Ga", "1b", 0.5, 0.5, 0.2363]], "relaxed_in": "r²SCAN", "starting_structure": "a calculated one from the Alexandria database"}, "values": {"unscreened_plasma_energy_of_free_electrons_eV": 5.64, "least_unscreened_plasma_energy_over_polarisations_eV": 4.93, "polarisation_of_plasmon_and_onset": "across c", "lowest_plasmon_eV": 19.16, "interband_onset_eV": null, "reflectance_percent": {"450 nm": 41, "550 nm": 49, "633 nm": 54, "650 nm": 55}, "permittivity_at_633_nm": {"ε1": -3.4, "ε2": 16}, "interband_ε2": {"0.5 eV": 24, "0.75 eV": 16, "1 eV": 18, "1.25 eV": 21, "1.5 eV": 20, "2 eV": 15, "3 eV": 11, "5 eV": 6.9}, "plasmonic_quality_−ε1/ε2_at_633_nm": 0.21, "colour_CIELAB": {"L*": 75, "a*": 2, "b*": 8, "C*": 8}, "sunlight_absorbed_by_an_opaque_piece_percent": 44, "daylight_through_a_10_nm_film_percent": 33, "width_of_hyperbolic_range_eV": 0.0, "absorption_of_a_small_sphere_in_water_um2_per_um3": {"400 to 700 nm": 19, "700 to 1350 nm": 6.8}, "mean_interband_ε2_from_800_to_2500_nm": 19}, "ground_state": {"method": "r²SCAN", "program": "dft", "energy_above_hull_meV_per_atom": 24, "magnetic_order": "none"}, "notes_on_the_results": {"notes": ["The free electrons' plasma energy is 5.64 eV (6.0 across c and 4.9 along c). The plasmon is given for light polarised across c, where the crystal conducts best. That polarisation's ε₁ first rises through zero at 2.87 eV, but with an ε₂ of 9.9 that is too damped to count as a plasmon. The lowest zero that is sharp, or has little loss, is the plasmon at 19.16 eV.", "Up to 8 eV, the mean ε₂ of the transitions between bands has a local peak of 21 at 1.3 eV. For light polarised across c, the ε₂ of the transitions between bands is already over 1 at 0.3 eV, the lowest energy that is looked at, so no onset is given. A clear window, in which it stays under 1 just above the plasmon, is looked for only where the plasmon lies under 5 eV.", "At 633 nm, by axis, ε is −4.8 + 18i across c and −0.66 + 12i along c. Depending on the polarisation, it reflects 58% across c and 46% along c, a contrast of 12 points.", "The absorption of a small sphere of it in water has no strong, clear peak between 0.5 and 5 eV, but rises to 53 μm² per μm³ by 5 eV. The sphere's plasmon needs ε₁ near −3.5 and a small ε₂.", "From 2.01 eV to 2.86 eV, ε₁ is negative for one polarisation and positive for another, and that is the widest of several such stretches. But to count as hyperbolic it has to be larger in size than ε₂ in both, and no such range is 0.05 eV wide. Within that stretch it comes nearest at 2.35 eV, where ε is −2.7 + 13i across c and 2.0 + 9.7i along c."]}, "run_times": {"this_property": ["r²SCAN single point with independent-particle optics (4 atoms, 980 k-points, 245-point k-mesh for the optics, 59 bands, k·p interpolation between the k-points): 30 s on 4 vCPUs (AMD EPYC)."]}}